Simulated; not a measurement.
{"formula": "CdSe", "space_group": "P6_3mc", "property": "a dopant's or impurity's charge states, levels and formation energy", "of": {"defect": "Er on Cd's site"}, "series": ["Guests on Cd's site in CdSe (P6_3mc)", "Er on Cd's site in different crystals"], "results": {"r²SCAN+rVV10": {"method": {"name": "r²SCAN+rVV10 supercell at one k-point, searched from several starting structures in PBEsol, corrected for its size, and set against HSE06's band edges, with the energies of the states that are stable or nearly so from a larger supercell of 96 atoms at four k-points, with the 4f electrons of Er held in the core, as many as Er³⁺ has", "program": "VASP 6.6.1 for the supercells and the alignment of the band edges, and our DFT code for the host's permittivities, gap in HSE06 and competing phases, with our own scripts for the search, the relaxations and the size correction", "known_error": "As it's run here, 16 levels of single donors were 0.12 eV from measured ones on average, or 39% of their mean depth. It gave no value for 4 more, which may be the harder ones. The tests of the method as it's run here weren't blind: the calculation, and our rules for which values count, were refined after results on those cases had been seen, though nothing was fitted to them. With earlier builds and no larger supercell, a blind test missed our pass mark on 20 donors, whose depths were 0.15 eV from measured ones on average (75% of the mean depth). Any level at which the 4f shell of Er gains or loses an electron is missing, and so is any charge that needs one. Formation energies were checked only for 8 interstitial 3d metals in Si, and were 0.43 eV (16%) from measured ones on average, and mostly too low.", "formation_energies": "They are VASP's, all raised by 0.06 eV, which is our DFT code's difference from it on single points at a charge of +1, each with its own elements. That is because VASP's PAW files here are lighter."}, "values": {"host_band_gap_in_HSE06_eV": 1.58, "stable_charges": [1, 0], "further_charges_may_be_stable": true, "transition_levels": [{"charges": "+1/0", "rests_on": "a hydrogen-like model with r²SCAN's band mass", "above_valence_band_eV": 1.57, "below_conduction_band_eV": 0.02, "kind": "shallow donor"}], "formation_energy_with_fermi_level_at_valence_band_top_eV": {"+1": -3.72, "0": -2.15}, "formation_energy_with_fermi_level_in_mid_gap_eV": -2.92, "growth_for_these_energies": {"chemical_potentials_from_elements_at_0_K_eV": {"Er": 0.0, "Cd": 0.0}}}, "bader_charges": {"method": "Bader's partition of r²SCAN+rVV10's density in our DFT code, on VASP's structures and spins, in units of e. They are usually much smaller than formal charges.", "by_the_cell's_charge": {"+1": {"guest": 1.88, "atom_that_it_replaces": 0.82, "nearest_neighbours": [{"element": "Se", "count": 4, "mean_charge": -0.98, "in_the_perfect_crystal": -0.82}]}}}, "second_code": {"method": "Our DFT code repeated the stable states in r²SCAN+rVV10 as single points on VASP's structures and spins, with its own PAW files and its own energies of the elements. It then searched each for a lower electronic state, with the spin free and the atoms held. The structures, the band edges, any change in a larger supercell and any hydrogen-like estimate are taken from the first calculation, so those aren't checked.", "formation_energy_from_the_elements_in_mid_gap": {"VASP_eV": -2.99, "dft_eV": -2.92, "difference_as_percent": 2.2}, "search_by_charge": {"+1": "It found no state more than 0.05 eV lower."}}}, "HSE06": {"method": {"name": "HSE06 supercell at one k-point, with the atoms relaxed from where r²SCAN+rVV10 left them after a search in PBEsol, and corrected for its size, with r²SCAN+rVV10's changes of energy in a larger supercell of 96 atoms at four k-points, with the 4f electrons of Er held in the core, as many as Er³⁺ has", "program": "Our DFT code, after the semilocal runs in VASP 6.6.1, with our own scripts for the search, the relaxations and the size correction", "known_error": "As it's run here, 19 levels of single donors were 0.10 eV from measured ones on average, or 32% of their mean depth. It gave no value for 1 more, which may be the harder ones. The tests of the method as it's run here weren't blind: the calculation, and our rules for which values count, were refined after results on those cases had been seen, though nothing was fitted to them. With an earlier build of VASP, no larger supercell and the atoms held, a blind test missed our pass mark on 20 donors, whose depths were 0.13 eV from measured ones on average (59% of the mean depth). Any level at which the 4f shell of Er gains or loses an electron is missing, and so is any charge that needs one."}, "values": {"host_band_gap_eV": 1.58, "stable_charges": [1, 0], "further_charges_may_be_stable": true, "transition_levels": [{"charges": "+1/0", "rests_on": "a hydrogen-like model with r²SCAN's band mass", "above_valence_band_eV": 1.57, "below_conduction_band_eV": 0.02, "kind": "shallow donor"}]}}, "DD-RSH-CAM": {"method": {"name": "DD-RSH-CAM supercell at one k-point, with the atoms relaxed from where r²SCAN+rVV10 left them after a search in PBEsol, and corrected for its size, with r²SCAN+rVV10's changes of energy in a larger supercell of 96 atoms at four k-points, with the 4f electrons of Er held in the core, as many as Er³⁺ has", "program": "Our DFT code, after the semilocal runs in VASP 6.6.1, with our own scripts for the search, the relaxations and the size correction", "known_error": "As it's run here, 20 levels of single donors were 0.15 eV from measured ones on average, or 50% of their mean depth, and mostly too deep. The tests of the method as it's run here weren't blind: the calculation, and our rules for which values count, were refined after results on those cases had been seen, though nothing was fitted to them. With an earlier build of VASP, no larger supercell and the atoms held, a blind test missed our pass mark on 17 donors, whose depths were 0.19 eV from measured ones on average (79% of the mean depth). Any level at which the 4f shell of Er gains or loses an electron is missing, and so is any charge that needs one."}, "values": {"host_band_gap_eV": 2.1, "stable_charges": [1, 0], "further_charges_may_be_stable": true, "transition_levels": [{"charges": "+1/0", "rests_on": "a hydrogen-like model with r²SCAN's band mass", "above_valence_band_eV": 2.09, "below_conduction_band_eV": 0.02, "kind": "shallow donor"}]}}}, "agreement": "The functionals r²SCAN+rVV10, HSE06 and DD-RSH-CAM agree that this defect can turn positive (a donor level), and that it is stable at a charge of +1 and 0. A level counts here however deep it is, and needn't dope the crystal. Further charges may be stable in each. The one level that can be compared is (+1/0): r²SCAN+rVV10, HSE06 and DD-RSH-CAM make it shallow by the same hydrogen-like model, and differ by 1% of the gap. These results aren't independent: the hybrids start from r²SCAN+rVV10's structures and spins, or from each other's, and try no other charge, and r²SCAN+rVV10 takes HSE06's band edges.", "formation_energy_from_the_elements_in_mid_gap": {"about": "The guest comes from its element at 0 K, and any atom that it replaces returns to its own, so no compound limits their chemical potentials. The Fermi level is in the middle of HSE06's gap, and each method has its own lowest charge there. The elements have r²SCAN's structures and magnetic orders in each method, but for weak moments and moves worth under 0.05 eV, and any change that r²SCAN found in a larger supercell is added in each. Unless it's noted otherwise, the r²SCAN and rev-vdW-DF2 values are VASP's, shifted by our DFT code's difference from it on single points in r²SCAN. The HSE06 value comes from the same code and supercells as its levels, with no dispersion forces. The rev-vdW-DF2 value comes from single points in VASP on r²SCAN's structures and spins, at each charge within 0.5 eV of the lowest in r²SCAN. HSE06's and rev-vdW-DF2's formation energies haven't been checked against measurements. The 4f electrons of Er are held in the core, in the metal too, which may move all these values alike by some tenths of an eV.", "r²SCAN+rVV10": {"program": "VASP, shifted towards our DFT code", "charge": 1, "energy_eV": -2.92}, "HSE06": {"program": "our DFT code", "charge": 1, "energy_eV": -2.88, "by_charge_with_fermi_level_at_valence_band_top_eV": {"+1": -3.68}}, "rev-vdW-DF2": {"program": "VASP, shifted towards our DFT code", "charge": 1, "energy_eV": -2.6}, "agreement": {"on_the_sign": "they agree", "spread_eV": 0.32, "spread_as_percent_of_the_mean_size": 11}}, "explaining_quantities": {"about": "These are for the first supercell, and the charges that came out stable, except those whose energy is only an estimate. Each functional relaxes from the last one's structure, and stops once it's predicted to gain under 8 meV more (16 in r²SCAN, after its first step), so distances may be a few hundredths of an Å off its own minimum, or still the last one's. One k-point can split bonds that should be equal, by as much as 6% for a soft centre in a narrow gap, and so a splitting of that size doesn't show a real distortion. A guest's move off its site may be false too. Orbitals are Kohn–Sham ones at the supercell's one k-point, which misses the band edges, and count from that functional's own valence-band top with no correction for the cell's charge, so they aren't transition levels. The nearest atoms needn't all be bonded.", "host_band_edges_on_r²SCAN+rVV10's_structure_with_the_mean_potentials_aligned": {"r²SCAN+rVV10": {"valence_band_top_eV": 0.0, "conduction_band_bottom_eV": 1.07}, "HSE06": {"valence_band_top_eV": -0.29, "conduction_band_bottom_eV": 1.3}}, "host_static_permittivity_in_r²SCAN_principal_values": [9.4, 9.4, 9.9], "r²SCAN+rVV10": {"moments_and_shares": "within VASP's atomic spheres", "nearest_atoms_of_the_replaced_atom_Å": {"Se": [2.64, 2.64, 2.64, 2.65]}, "by_charge": {"+1": {"no_atom_moved_in_this_functional": true, "nearest_atoms_Å": {"Se": [2.69, 2.7, 2.7, 2.7]}, "guest_off_its_site_Å": 0.04, "largest_move_of_a_host_atom_Å": 0.07, "the_cell's_moment_μB": 0, "highest_filled_orbital": {"eV": -0.27, "percent_on_the_guest": 1}, "lowest_empty_orbital": {"eV": 2.1, "percent_on_the_guest": 3}}}}, "HSE06": {"moments_and_shares": "Hirshfeld's and Voronoi's, in our DFT code", "nearest_atoms_of_the_replaced_atom_Å": {"Se": [2.64, 2.64, 2.64, 2.65]}, "by_charge": {"+1": {"nearest_atoms_Å": {"Se": [2.71, 2.71, 2.71, 2.72]}, "guest_off_its_site_Å": 0.05, "largest_move_of_a_host_atom_Å": 0.09, "the_cell's_moment_μB": 0, "highest_filled_orbital": {"eV": -0.29, "percent_on_the_guest": 1}, "lowest_empty_orbital": {"eV": 2.63, "percent_on_the_guest": 2}}}}, "DD-RSH-CAM": {"moments_and_shares": "Hirshfeld's and Voronoi's, in our DFT code", "nearest_atoms_of_the_replaced_atom_Å": {"Se": [2.64, 2.64, 2.64, 2.65]}, "by_charge": {"+1": {"nearest_atoms_Å": {"Se": [2.71, 2.72, 2.72, 2.72]}, "guest_off_its_site_Å": 0.05, "largest_move_of_a_host_atom_Å": 0.1, "the_cell's_moment_μB": 0, "highest_filled_orbital": {"eV": -0.3, "percent_on_the_guest": 1}, "lowest_empty_orbital": {"eV": 3.16, "percent_on_the_guest": 2}}}}}, "structure": {"host": {"relaxed_in": "r²SCAN+rVV10", "relaxed_by": "our DFT code", "cell": {"a": 4.316, "c": 7.043}, "sites": [["Cd", "2b", "1/3", "2/3", 0], ["Se", "2b", "1/3", "2/3", 0.3757]], "starting_structure": "a measured one from the Crystallography Open Database"}, "defect_in_r²SCAN+rVV10": {"supercell_vectors_Å": [[8.633, 0.0, -7.043], [-4.316, 7.476, -7.043], [4.316, 7.476, 7.043]], "the_16_nearest_atoms_from_the_guest_by_charge_Å": {"+1": [["Se", 0.0, 2.55, -0.86], ["Se", 0.01, -0.01, 2.7], ["Se", 2.21, -1.28, -0.86], ["Se", -2.21, -1.29, -0.86], ["Cd", 0.01, 2.51, -3.54], ["Cd", -2.17, -1.26, -3.55], ["Se", 0.01, -0.01, -4.35], ["Cd", 2.18, -1.27, -3.54], ["Cd", 2.2, 3.77, 0.05], ["Cd", -2.2, 3.77, 0.05], ["Cd", -4.37, 0.0, 0.04], ["Cd", 4.37, 0.01, 0.05], ["Cd", -2.16, -3.8, 0.05], ["Cd", -2.18, -1.27, 3.57], ["Cd", 2.17, -3.8, 0.04], ["Cd", 0.0, 2.52, 3.58]]}}}, "notes": {"on all the methods": ["Charges from +1 to −1 were calculated, in a supercell of 48 atoms whose images lie 11.1 Å apart. There, at one mean-value k-point, away from Γ, VASP relaxed 15 defect structures with PBEsol, and then, with r²SCAN+rVV10, the best at each charge that the defect held. A relaxation stops, often at its first step in the second functional, once it is predicted to gain under 4 meV more in the first or 8 meV in the second (16 after its first step), and that gain is counted. One that runs out of steps may have up to 50 meV left. The size correction (after Kumagai and Oba) uses a static permittivity of 9.4 to 10.0 by axis. Of the structures in PBEsol, 4 began from random distortions, at a charge of +1. Where PBEsol left other forms near the best there, the lowest few were relaxed in r²SCAN+rVV10 too. That stage found no clearly lower state that is counted.", "The 4f electrons of Er are held in the core, so any band edge, level or trapping that they would bring is left out. At a charge of −1 the extra electrons spread widely from each of the search's usual starting structures that settled in PBEsol, whose conduction band lies too low. So four distorted starting structures were relaxed again at a k-point where that band lies 0.75 eV higher. None gave a settled structure with those electrons localised in the gap. A DX centre isn't ruled out.", "Only the nearest neighbours are listed, so longer bonds may be left out.", "Every value leaves out spin–orbit coupling, which in r²SCAN+rVV10 narrows the host's gap by 0.12 eV (11%).", "The host was relaxed with its symmetry kept. On a coarser k-mesh that both codes took, VASP's gap with the supercell's PAW files differs from our DFT code's in HSE06 by −0.005 eV (−0.3%), and in DD-RSH-CAM by +0.011 eV (+0.5%).", "DD-RSH-CAM's share of exact exchange comes from the electronic permittivity in r²SCAN, and wasn't made self-consistent. Fitted to the screening in the random-phase approximation on r²SCAN's bands, its inverse range is 1.19 Å⁻¹.", "The search can still miss a lower structure. In 91 settled defects of a random sample, twelve further random starting structures at each charge that they held lowered the least energy at some Fermi level by over 0.1 eV in 11, in r²SCAN's first supercell. The median of those falls was 0.4 eV (17% of the gap), and the largest 1.9 eV. Counting unstable charges too, 27 of 424 states fell by over 0.1 eV. This record's values include no such further random structures.", "To scale any error here, 0.1 eV is 6.3% of this crystal's gap in HSE06. The tests and other runs of ours that the methods' notes cite mostly used earlier builds of the programs."], "on r²SCAN+rVV10": ["Aligned by the mean electrostatic potential, HSE06's valence-band top lies 0.29 eV below r²SCAN+rVV10's, and its conduction-band bottom 0.22 eV above r²SCAN+rVV10's, whose gap is 1.07 eV with the supercell's settings. Unless it is said below, a deep level stays put while those edges move, so its depth changes by that edge's shift.", "With r²SCAN+rVV10, VASP also relaxed the states that are stable or nearly so in a larger supercell, of 96 atoms whose images lie 14.1 Å apart, and corrected them likewise. That changed their energies by −0.01 eV at +1. In that cell they and the perfect crystal were last relaxed with four k-points in place of one, which by itself changed their energies by up to 0.01 eV. The results include those changes, while the structures are the first cell's. Any other charge takes the change of the nearest one that was repeated. Counting from the valence-band top, the first cell alone gave (+1/0) shallow, about 0.017 eV from the conduction-band bottom by a hydrogen-like model.", "The level (+1/0) is shallow: no deeper state of its electron was found by a search that began in PBEsol, and a hydrogen-like model with a calculated band mass of 0.11 free-electron masses binds it by roughly 0.017 eV.", "At a charge of +1, it has 4 Se at 2.70 Å, where Cd had 4 Se at 2.64 Å.", "The formation energies count from the elements at 0 K, and not from a real growth, since a compound that limits that is held out so that predictions can be checked on it. So they don't tell how readily the defect forms, and may be below zero."], "on HSE06": ["Our DFT code then relaxed the perfect cell and two of the defect's structures in HSE06, on the same lattice but without dispersion forces. The perfect cell's atoms hardly moved. The valence-band top and the gap of 1.58 eV are HSE06's by our DFT code for the crystal's own cell, whose atoms were relaxed likewise, but on a k-mesh and with its symmetry kept. That hardly changed the gap.", "At each structure's end our DFT code searched for a lower electronic state, with the net spin free. The atoms were held in that search, so it can miss a state that is lower only once they have moved. For the states that count it found none more than 0.03 eV lower.", "With r²SCAN+rVV10, VASP also relaxed the states that are stable or nearly so in a larger supercell, of 96 atoms whose images lie 14.1 Å apart, and corrected them likewise. That changed their energies by −0.01 eV at +1. In that cell they and the perfect crystal were last relaxed with four k-points in place of one, which by itself changed their energies by up to 0.01 eV. HSE06 wasn't run in that cell, and its energies at those charges are given the same changes. Any other charge takes the change of the nearest one that was repeated.", "As the Fermi level rises through the gap, the defect's charge goes from +1 to 0. (+1/0) is shallow: no deeper state of its electron was found, and a hydrogen-like model with a calculated band mass of 0.11 free-electron masses binds it by roughly 0.017 eV. No negative state was found to be stable in the gap.", "Counting from the valence-band top, the study from r²SCAN+rVV10's energies, in the same gap, has (+1/0) shallow, about 0.017 eV from the conduction-band bottom by a hydrogen-like model.", "At a charge of +1, it has 4 Se at 2.71 Å, where Cd had 4 Se at 2.64 Å.", "In HSE06 some of the charge is in a band at a charge of 0, so that state is left out.", "The defect's own relaxation in HSE06 gained 0.00 eV at +1.", "These further numbers aren't settled. A state at a charge of 0 isn't counted, since some of the charge is in a band. If it is counted, then by HSE06's own states, at +1 and 0, (+1/0) lies 0.82 eV inside the conduction band. The energy of so spread an electron depends on the cell. At its one k-point, the perfect crystal's lowest empty level lies 1.09 eV above the conduction-band bottom, and the electron gains up to 0.10 eV by exchange with itself.", "A shallow level's depth isn't the hybrid's own, since the model takes the mass and permittivity that the study in r²SCAN used."], "on DD-RSH-CAM": ["Our DFT code then relaxed the perfect cell and two of the defect's structures in DD-RSH-CAM, on the same lattice but without dispersion forces. The perfect cell's atoms hardly moved. The valence-band top and the gap of 2.10 eV are DD-RSH-CAM's by our DFT code for the crystal's own cell, whose atoms were relaxed likewise, but on a k-mesh and with its symmetry kept. That hardly changed the gap. DD-RSH-CAM's share of exact exchange falls from 100% at short range to 16% at long range, which is the inverse of the crystal's electronic permittivity, and is half way between at 0.4 Å.", "At each structure's end our DFT code searched for a lower electronic state, with the net spin free. The atoms were held in that search, so it can miss a state that is lower only once they have moved. For the states that count it found none more than 0.03 eV lower.", "With r²SCAN+rVV10, VASP also relaxed the states that are stable or nearly so in a larger supercell, of 96 atoms whose images lie 14.1 Å apart, and corrected them likewise. That changed their energies by −0.01 eV at +1. In that cell they and the perfect crystal were last relaxed with four k-points in place of one, which by itself changed their energies by up to 0.01 eV. DD-RSH-CAM wasn't run in that cell, and its energies at those charges are given the same changes. Any other charge takes the change of the nearest one that was repeated.", "As the Fermi level rises through the gap, the defect's charge goes from +1 to 0. (+1/0) is shallow: no deeper state of its electron was found, and a hydrogen-like model with a calculated band mass of 0.11 free-electron masses binds it by roughly 0.017 eV. No negative state was found to be stable in the gap.", "Counting from the valence-band top, the study from r²SCAN+rVV10's energies, in HSE06's gap of 1.6 eV, has (+1/0) shallow, about 0.017 eV from the conduction-band bottom by a hydrogen-like model.", "At a charge of +1, it has 4 Se at 2.72 Å, where Cd had 4 Se at 2.64 Å.", "In DD-RSH-CAM some of the charge is in a band at a charge of 0, so that state is left out.", "The defect's own relaxation in DD-RSH-CAM gained 0.01 eV at +1.", "These further numbers aren't settled. A state at a charge of 0 isn't counted, since some of the charge is in a band. If it is counted, then by DD-RSH-CAM's own states, at +1 and 0, (+1/0) lies 0.66 eV inside the conduction band. The energy of so spread an electron depends on the cell. At its one k-point, the perfect crystal's lowest empty level lies 1.10 eV above the conduction-band bottom, and the electron gains up to 0.26 eV by exchange with itself.", "A shallow level's depth isn't the hybrid's own, since the model takes the mass and permittivity that the study in r²SCAN used."]}, "run_times": ["HSE06 single point, with a search for lower states, in our DFT code (48 atoms): 512 s on 8 vCPUs (Intel Xeon).", "HSE06 relaxation, with a search for lower states, in our DFT code, 3 runs (48 atoms): 143 to 814 s each on 8 vCPUs (AMD EPYC).", "HSE06 band edges of the host in our DFT code (4 atoms): 8 s on 16 vCPUs (AMD EPYC).", "HSE06 relaxation of the host's own cell in our DFT code (4 atoms): 55 s on 8 vCPUs (Intel Xeon).", "DD-RSH-CAM single point, with a search for lower states, in our DFT code (48 atoms): 588 s on 8 vCPUs (AMD EPYC).", "DD-RSH-CAM relaxation, with a search for lower states, in our DFT code, 3 runs (48 atoms): 444 to 1,325 s each on 8 vCPUs (AMD EPYC, Intel Xeon).", "DD-RSH-CAM band edges of the host in our DFT code (4 atoms): 13 s on 16 vCPUs (AMD EPYC).", "DD-RSH-CAM relaxation of the host's own cell in our DFT code (4 atoms): 51 s on 8 vCPUs (Intel Xeon).", "HSE06 single point of a reference in our DFT code, 2 runs (2 atoms): 21 to 38 s each on 8 vCPUs (AMD EPYC).", "r²SCAN+rVV10 single point, with a search for lower states, in our DFT code, 2 runs (48 atoms): 48 to 50 s each on 8 vCPUs (AMD EPYC).", "r²SCAN+rVV10 single point of a reference in our DFT code, 2 runs (2 atoms): 4 to 5 s each on 8 vCPUs (AMD EPYC)."]}